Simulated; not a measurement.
{"molecule": "Cu(OMe)2", "what": "The cross section and rate for the ionisation of dimethoxocopper by electrons, with its polarisability, in the gas", "formula": "C2H6CuO2", "ligands": {"OMe": "methoxo"}, "about": "Each species is calculated as one molecule in vacuum, in its lowest form found. Molecules are chosen to fill series, and some have never been made.", "series": ["The ions of M(OMe)2, in the gas", "The ions of CuX2, in the gas"], "method": {"structure": "The lowest form found of the neutral, a doublet, from starts that the learned potential OrbMol-v2 proposed. It was relaxed in ωB97X-D3(BJ), in PySCF.", "cross_section": "The binary-encounter-Bethe (BEB) model of Kim and Rudd (Phys. Rev. A 50, 3954), a formula with no fitted constant, on the binding and kinetic energies of Hartree–Fock orbitals from PySCF 2.15.1. Those are in def2-TZVP. The level with the largest share (54%) of the orbital that ωB97X-D3(BJ)'s ion lacks is moved to ωB97M-V's vertical ionisation energy, as is any that lies above that, and the others keep Hartree–Fock's energies, which are often too deep. The rates depend strongly on those levels, so they're rougher than the peak. It's the total over all the ions that a collision gives, but leaves out excitation followed by autoionisation. Orbitals of like energies are listed together. Atoms beyond Ne have that basis uncontracted, and SBKJC core potentials, after Huo and Kim (Chem. Phys. Lett. 319, 576). Ionisation from those cores is left out.", "on_G₀W₀'s_levels": "The same sum, on ωB97X-D3(BJ)'s orbitals in that basis, with their binding energies from PySCF's G₀W₀ (density-fitted, by analytic continuation), and with no level moved. Each estimates a band of the photoelectron spectrum, without spin–orbit coupling, though beyond about 20 eV a real band often breaks up into satellites. Levels that DFT puts deeper than 40 eV only keep DFT's energies, and are marked so. A level's make-up is Löwdin's, in the free atoms' orbitals. Each spin has levels of its own, which only roughly stand for the ion's multiplets.", "dipole_and_polarisability": "ωB97M-V without its VV10 term, in PySCF, with all electrons in x2c-TZVPPall and diffuse functions. The polarisability is the electronic part alone, from the dipole in small static fields."}, "checks_against_measurements": ["On 1 measured peak cross section of a transition metal's compound, BEB on Hartree–Fock's levels is off by 0.30 Å² (2.0%), but that is too few to judge. BEB on G₀W₀'s levels is off by 9.7%.", "The rates, and the cross sections away from the peak, aren't checked.", "On 23 measured first photoelectron bands of transition metals' compounds (mostly closed shells), G₀W₀ is off by a mean of 0.25 eV (2.6%) and at most 0.7 eV, which passes the limit of 5% that was set beforehand. Their deeper levels aren't checked.", "On 16 measured polarisabilities (of hydrides, halides, three metallocenes and OsO4), ωB97M-V is off by a mean of 0.31 Å³ (3.6%), which passes the limit of 6% that was set beforehand, as do its trends. It had no case like this one, so this counts as unchecked."], "doubts": ["Some of these results are doubtful; see the notes after them."], "vertical_ionisation_energy_eV": {"ωB97M-V": 8.97, "PBE0-D3(BJ)": 8.9, "r²SCAN-D4": 8.82, "B2GP-PLYP-D3(BJ)": 8.38, "CCSD(T)": 9.02}, "Hartree–Fock_orbitals_[binding_eV,kinetic_eV,electrons]": [[11.3, 50.6, 1], [11.3, 62.4, 1, "moved to the ionisation energy"], [11.6, 54.0, 2], [11.7, 64.2, 2], [11.8, 52.1, 2], [15.0, 96.6, 1], [15.2, 81.0, 1], [15.7, 50.2, 2], [16.2, 66.8, 1], [16.3, 33.6, 3], [16.3, 38.9, 1], [16.4, 58.4, 1], [16.7, 36.2, 2], [18.8, 232.2, 1], [19.3, 269.3, 1], [19.7, 241.1, 1], [20.2, 242.7, 1], [20.6, 216.1, 1], [20.7, 265.0, 2], [21.2, 230.5, 1], [23.2, 273.0, 1], [24.3, 42.7, 2], [24.8, 57.2, 1], [24.9, 63.5, 1], [35.4, 70.9, 4], [95.8, 138.3, 2], [98.2, 138.4, 2], [101.0, 139.8, 2], [145.7, 72.6, 1], [148.9, 73.0, 1], [306.4, 436.0, 4], [558.3, 794.4, 4]], "BEB_cross_section_Å²": {"10 eV": 0.0558, "12 eV": 0.252, "15 eV": 1.1, "20 eV": 3.08, "30 eV": 6.51, "50 eV": 9.85, "70 eV": 10.9, "100 eV": 11.2, "200 eV": 9.64, "500 eV": 6.17, "1000 eV": 3.9}, "its_peak": {"eV": 91, "Å²": 11.2}, "BEB_rate_coefficient_for_Maxwellian_electrons_m³_per_s": {"kT = 2 eV": {"value": 1.9e-16, "with_the_methods'_highest_and_lowest_ionisation_energies": [1.8e-16, 2.2e-16]}, "kT = 3 eV": {"value": 1.6e-15, "with_the_methods'_highest_and_lowest_ionisation_energies": [1.6e-15, 1.8e-15]}, "kT = 5 eV": {"value": 1.1e-14, "with_the_methods'_highest_and_lowest_ionisation_energies": [1.1e-14, 1.2e-14]}, "kT = 10 eV": {"value": 6.5e-14, "with_the_methods'_highest_and_lowest_ionisation_energies": [6.5e-14, 6.6e-14]}}, "on_G₀W₀'s_levels": {"G₀W₀_levels_[binding_eV,kinetic_eV,electrons,make-up]": [[9.4, 53.2, 1, "78% O 2p"], [9.8, 106.2, 1, "54% O 2p, 21% Cu 3d"], [10.0, 97.3, 2, "63% O 2p"], [10.7, 57.4, 2, "74% O 2p"], [10.8, 54.5, 1, "70% O 2p"], [11.0, 121.9, 1, "43% Cu 3d, 33% O 2p"], [11.1, 209.3, 1, "67% Cu 3d"], [11.6, 205.4, 1, "63% Cu 3d"], [12.2, 261.3, 2, "98% Cu 3d"], [12.7, 182.6, 1, "64% Cu 3d"], [12.7, 265.9, 2, "98% Cu 3d"], [13.1, 181.2, 1, "63% Cu 3d"], [13.8, 158.9, 1, "52% Cu 3d, 28% C 2p"], [14.7, 51.2, 2, "56% O 2p, 24% C 2p"], [15.1, 30.6, 1, "53% C 2p, 27% H 1s"], [15.1, 39.7, 1, "48% C 2p, 24% H 1s"], [15.2, 73.7, 1, "34% C 2p, 28% O 2p"], [15.2, 120.4, 1, "39% Cu 3d, 26% O 2p"], [15.3, 84.3, 1, "31% C 2p, 28% O 2p"], [15.5, 35.4, 2, "46% C 2p, 28% O 2p"], [15.6, 37.9, 1, "43% C 2p, 32% O 2p"], [16.3, 86.0, 2, "41% O 2p, 22% C 2p"], [21.9, 46.8, 4, "36% C 2s, 32% H 1s"], [30.0, 71.2, 3, "67% O 2s"], [30.5, 72.0, 1, "66% O 2s"], [81.7, 137.8, 6, "100% Cu 3p", "DFT's"], [125.6, 72.2, 2, "99% Cu 3s", "DFT's"], [280.6, 435.6, 4, "99% C 1s", "DFT's"], [522.8, 793.9, 4, "100% O 1s", "DFT's"]], "BEB_cross_section_Å²": {"10 eV": 0.0379, "12 eV": 0.516, "15 eV": 1.58, "20 eV": 4.1, "30 eV": 7.9, "50 eV": 11.6, "70 eV": 12.8, "100 eV": 13.1, "200 eV": 11.5, "500 eV": 7.45, "1000 eV": 4.75}, "its_peak": {"eV": 94, "Å²": 13.1}, "BEB_rate_coefficient_for_Maxwellian_electrons_m³_per_s": {"kT = 2 eV": 2.8e-16, "kT = 3 eV": 2.3e-15, "kT = 5 eV": 1.5e-14, "kT = 10 eV": 8.1e-14}, "agreement": "Its first level, at 9.43 eV, is 5% above ωB97M-V's vertical ionisation energy. Its peak is 17% above that on Hartree–Fock's levels, and its rate at kT = 3 eV is 42% above theirs."}, "in_ωB97M-V": {"dipole_moment_D": 0.01, "mean_polarisability_Å³": 12.9}, "atoms_in_ωB97X-D3(BJ)_Å": "Cu 0.000 0.000 0.000; C 0.539 0.031 -2.774; O 0.845 -0.388 -1.470; H 0.407 -0.848 -3.416; H -0.369 0.644 -2.836; H 1.377 0.614 -3.174; C -0.524 -0.023 2.777; O -0.839 0.390 1.473; H 0.362 -0.666 2.832; H -0.351 0.860 3.405; H -1.376 -0.570 3.199", "notes_on_the_results": {"doubts": ["In ωB97M-V, Cu(OMe)2⁺ at the neutral's structure is a mixture of spins (⟨S²⟩ is 0.91, against 0.00 for a pure singlet), and no energy is corrected for that."]}, "run_times": ["ωB97X-D3(BJ) relaxations of a neutral species, with its vibrations, and its single points in four functionals and with spin–orbit coupling, and its ions at that structure, its Hartree–Fock orbitals and its dipole in small fields, in PySCF (11 atoms): 1,578 s on 4 vCPUs (Intel Xeon).", "ωB97X-D3(BJ) single points of a neutral and its cation, with the neutral's Hartree–Fock orbitals and G0W0 levels, in PySCF (11 atoms): 247 s on 4 vCPUs (Intel Xeon)."]}